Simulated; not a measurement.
{"formula": "Li3CuAt4", "space_group": "I-42m", "property": "refractive index and optical absorption", "method": {"name": "r²SCAN with spin–orbit coupling, by independent particles, with the shift that would give HSE06's gap without the coupling, and without excitons, local fields or phonons", "program": "dft", "known_error": "In our tests it missed 15 measured gaps of compounds of Tl, Pb or Bi by 0.4 eV on average, mostly too low, and eight refractive indices were 4% too high."}, "notes": ["Each transition is smeared by 0.1 eV, which limits how well an onset is placed.", "The onsets rest on HSE06's gap, which is too narrow in such halides, and leave out excitons, which lower a real edge and so take back part of that error. In our tests on five, that gap lay from 1.5 eV under the measured edge of absorption to 0.3 above it.", "The remaining notes are on the crystal's structure and ground state.", "Nearly all the compounds of At from which the hull is built are copies of like elements' compounds, so a missing competing phase is likelier than usual.", "Spin–orbit coupling, left out unless a result names it, is strong in At. In our r²SCAN tests it raised four astatides' formation energies by 0.2 eV per At atom, lowered KAtF₄'s by as much, and narrowed the astatides' gaps by up to 0.9 eV.", "The gap in r²SCAN+rVV10 is typically 20 to 30% too narrow, by our tests.", "With spin–orbit coupling a gap in r²SCAN+rVV10 is usually too narrow, so it needn't be nearer the real one than the gap without."], "structure": {"cell": {"a": 6.472, "c": 12.896}, "sites": [["Li", "2a", 0, 0, 0], ["Li", "4d", 0, 0.5, 0.25], ["Cu", "2b", 0, 0, 0.5], ["At", "8i", 0.2409, 0.2409, 0.3786]], "relaxed_in": "r²SCAN+rVV10", "starting_structure": "a guess, made by putting other elements into another crystal's structure, with its cell estimated from like compounds, by learned potentials and a fit to DFT's volumes"}, "values": {"refractive_index_at_long_wavelengths": 2.02, "electronic_permittivity": 4.07, "refractive_index_at_589_nm": 2.12, "refractive_index_at_589_nm_by_polarisation": {"across c": 2.13, "along c": 2.12}, "birefringence_at_long_wavelengths": 0.0, "birefringence_at_589_nm": 0.001, "abbe_number": null, "onset_of_direct_absorption_at_1_per_μm_eV": 2.72, "onset_above_band_gap_eV": 0.02, "onset_of_direct_absorption_at_10_per_μm_eV": 3.97, "direct_absorption_at_589_nm_per_μm": 0, "efficiency_of_an_ideal_solar_cell_0.5_μm_thick_by_direct_absorption_percent": 8.1}, "ground_state": {"method": "r²SCAN+rVV10", "program": "dft", "energy_above_hull_meV_per_atom": 37, "magnetic_order": "none"}, "notes_on_the_results": {"notes": ["Every transition is moved up by 0.78 eV, which without the coupling would make the least direct gap 3.20 eV, as in HSE06. The coupling narrows r²SCAN's least direct gap by 0.50 eV, to 1.92 eV, which the shift makes 2.70 eV. It narrows r²SCAN's band gap by 0.50 eV, and the same change turns the 3.20 eV in HSE06 into 2.70 eV.", "Up to 10 eV, the mean ε₂, smoothed by 0.1 eV, has peaks of 2.8 at 4.3 eV and 7.7 at 6.9 eV.", "The mean index rises by 0.1120 from 656 to 486 nm, for an Abbe number of 10.0, which doesn't count, since the crystal absorbs at or near those wavelengths.", "Sunlight (AM1.5G) offers 4.0 mA/cm² above the band gap of 2.70 eV, of which a film 500 nm thick on a mirror, with no reflection at its front, absorbs 3.7. With only the radiative loss of a perfect absorber with that gap, a film's efficiency would be 8.1%.", "Without the coupling, by the same functional and shift, absorption would reach 1 per μm at 3.23 eV, which is 0.03 eV above its band gap of 3.20 eV; the index at 589 nm would be 2.08; the Abbe number would be 17.2; a film's efficiency would be 2.5%.", "HSE06's own gap with the coupling is 2.39 eV, where this spectrum takes 2.70."]}, "run_times": {"this_property": ["r²SCAN single point, 2 runs (8 atoms): 11 s (32 k-points) and 21 s (147 k-points) on 4 vCPUs (Intel Xeon).", "r²SCAN single point with band energies, 3 runs (8 atoms, 32 k-points): from 17 s (bands at 10 k-points) to 33 s (bands at 39 k-points) on 4 vCPUs (Intel Xeon), summing to 73 s.", "HSE06 single point with band energies (8 atoms, 32 k-points, bands at 3 k-points): 48 s on 16 vCPUs (Intel Xeon).", "r²SCAN+SOC single point with band energies (8 atoms, 32 k-points, with a search for the band edges over many further k-points): 37 s on 16 vCPUs (AMD EPYC).", "r²SCAN+SOC single point with independent-particle optics (8 atoms, 75 k-points, 4,800-point k-mesh for the optics, 94 empty bands): 36 min on 16 vCPUs (Intel Xeon).", "r²SCAN single point with independent-particle optics (8 atoms, 75 k-points, 4,800-point k-mesh for the optics, 47 empty bands): 5.3 min on 16 vCPUs (Intel Xeon).", "r²SCAN single point with independent-particle optics (8 atoms, 75 k-points, 47 empty bands, k·p interpolation between the k-points): 2.9 min on 4 vCPUs (Intel Xeon).", "Together these used 12 vCPU-hours."]}}